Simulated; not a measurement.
{"formula": "TaS3", "space_group": "P2_1/m", "property": "Bader charges", "method": {"name": "r²SCAN+rVV10, with Bader's analysis of the density", "program": "our DFT code", "known_error": "In our tests on over 100 crystals, our DFT code's and VASP's mean charges of an element differed by 0.01 e in the median, and by about 0.3 e at most, in perchlorates, where our DFT code's match a calculation with all the electrons."}, "notes": ["Sites are numbered by element in the order of the structure's list, and are given only where an element's atoms differ by 0.05 e or more.", "A Bader charge is not an oxidation state: in a salt it's usually smaller, and in an alloy it also counts how the atoms share the space.", "Our own script averages the atoms' charges, and gives any maximum of the density on a bond between two like atoms of a non-metal or metalloid to those atoms.", "The values leave out spin–orbit coupling.", "The remaining notes are on the crystal's structure and ground state.", "A crystal with this formula and space group has been made, but this one began from another, predicted structure, and needn't have the same arrangement of atoms."], "caution": "The crystal's structure or ground state is in some doubt; see the notes after the results.", "structure": {"cell": {"a": 9.404, "b": 3.386, "c": 9.869, "beta": 107.43}, "sites": [["Ta", "2e", 0.0529, 0.25, 0.3294], ["Ta", "2e", 0.37, 0.25, 0.8078], ["S", "2e", 0.1157, 0.25, 0.6028], ["S", "2e", 0.4307, 0.25, 0.0896], ["S", "2e", 0.5901, 0.25, 0.3679], ["S", "2e", 0.7387, 0.25, 0.6007], ["S", "2e", 0.7983, 0.25, 0.1297], ["S", "2e", 0.9188, 0.25, 0.8396]], "relaxed_in": "r²SCAN+rVV10", "starting_structure": "a guess, made by putting other elements into another crystal's structure, and relaxing or resizing it with learned potentials"}, "values": {"mean_charges_e": {"Ta": 2.12, "S": -0.71}, "charges_of_unlike_sites_e": {"S1": -0.93, "S2": -0.79, "S3": -0.61, "S4": -0.41, "S5": -0.84, "S6": -0.65}, "mean_basin_volumes_Å3": {"Ta": 11.4, "S": 21.2}}, "ground_state": {"method": "r²SCAN+rVV10", "program": "our DFT code", "energy_above_hull_meV_per_atom": 8, "magnetic_order": "none"}, "notes_on_the_results": {"notes": ["The remaining notes are on the crystal's structure and ground state.", "The crystal lies 8 meV per atom above another structure of this formula, a measured one (COD 4514335) in space group P2_1/m too but with its atoms arranged differently.", "In r²SCAN+rVV10, a gap as narrow as this crystal's is often half the real one, or less."]}, "run_times": {"this_property": ["Our DFT code, r²SCAN+rVV10 single point with Bader charges (16 atoms, 140 k-points): 14 s on 16 vCPUs (AMD EPYC)."]}}